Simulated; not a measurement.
{"formula": "NaLaFeWO6", "space_group": "P2_1", "property": "infrared spectrum", "method": {"name": "r²SCAN+U (U = 2.5 eV on Fe and 3 eV on W), from the harmonic vibrations at Γ and the Born charges, with those charges from Berry phases, and with the electronic permittivity in HSE06", "program": "dft", "known_error": "In our tests of r²SCAN on 200 measured infrared and Raman lines of 41 crystals, half of the frequencies were within 1.6% and nine in ten within 7%, soft ones worst, but no intensity was compared with a measurement; none of those tests was on a magnet."}, "notes": ["In our tests HSE06's electronic permittivity was 5% below the measured one in MnO, and 7 to 25% below PBEsol+U's in four oxides.", "By symmetry, the optical modes are 29A + 28B, seen in both Raman and infrared spectra.", "Only a few kinds of bond are examined in naming a mode's motion, so it may also stretch others.", "The lines are at their harmonic, transverse frequencies. Stability away from Γ wasn't calculated. Intensities are areas, averaged over directions and for a mole of the formula as it's written. A relative one has the largest as 100. Brackets give the direction of the field that is absorbed. Only the main shares of the kinetic energy are given.", "The values leave out spin–orbit coupling.", "The remaining notes are on the crystal's structure and ground state.", "In our tests on oxides, the gap in r²SCAN with a U missed measured ones by 0.5 eV on average, and was about as often too wide as too narrow.", "With spin–orbit coupling a gap in r²SCAN+U is usually too narrow, so it needn't be nearer the real one than the gap without.", "r²SCAN+U can choose the wrong magnetic order, or give one to a crystal that really has none."], "caution": "Some of these results are doubtful; see the notes after them.", "structure": {"cell": {"a": 5.594, "b": 5.629, "c": 7.818, "beta": 90.08}, "sites": [["Na", "2a", 0.2411, 0, 0.4997], ["La", "2a", 0.2555, 0.9378, -0.0006], ["Fe", "2a", 0.2506, 0.47, 0.2545], ["W", "2a", 0.2489, 0.4728, 0.7312], ["O", "2a", 0.0198, 0.777, 0.2804], ["O", "2a", 0.0629, 0.7508, 0.718], ["O", "2a", 0.1717, 0.4879, 0.9963], ["O", "2a", 0.3349, 0.4523, 0.507], ["O", "2a", 0.4556, 0.2117, 0.8018], ["O", "2a", 0.485, 0.1786, 0.1981]], "relaxed_in": "r²SCAN+U (U = 2.5 eV on Fe and 3 eV on W)", "starting_structure": "a calculated one from the Materials Project"}, "values": {"infrared_active_lines": 57, "strongest_line_cm-1": 341, "its_intensity_km_per_mol": 1197, "total_intensity_km_per_mol": 9981, "highest_polar_longitudinal_frequency_cm-1": 892, "lines": [{"frequency_cm-1": 79, "symmetry": "A (∥ b)", "relative_intensity": 2, "raman_active": true, "kinetic_energy": "La 39%, W 27%, O 24%"}, {"frequency_cm-1": 88, "symmetry": "B (⊥ b)", "relative_intensity": 0, "raman_active": true, "kinetic_energy": "W 48%, Na 18%, La 17%"}, {"frequency_cm-1": 97, "symmetry": "A (∥ b)", "relative_intensity": 1, "raman_active": true, "kinetic_energy": "W 35%, La 26%, Na 22%"}, {"frequency_cm-1": 103, "symmetry": "A (∥ b)", "relative_intensity": 0, "raman_active": true, "kinetic_energy": "La 61%, Na 20%"}, {"frequency_cm-1": 115, "symmetry": "B (⊥ b)", "relative_intensity": 0, "raman_active": true, "kinetic_energy": "La 34%, O 32%, Fe 16%"}, {"frequency_cm-1": 118, "symmetry": "B (⊥ b)", "relative_intensity": 2, "raman_active": true, "kinetic_energy": "La 47%, O 22%, Na 21%"}, {"frequency_cm-1": 120, "symmetry": "A (∥ b)", "relative_intensity": 1, "raman_active": true, "kinetic_energy": "W 53%, O 21%"}, {"frequency_cm-1": 124, "symmetry": "A (∥ b)", "relative_intensity": 11, "raman_active": true, "kinetic_energy": "Na 56%, O 17%"}, {"frequency_cm-1": 129, "symmetry": "B (⊥ b)", "relative_intensity": 1, "raman_active": true, "kinetic_energy": "O 46%, Na 32%, La 18%"}, {"frequency_cm-1": 141, "symmetry": "A (∥ b)", "relative_intensity": 3, "raman_active": true, "kinetic_energy": "La 38%, O 20%, Na 17%"}, {"frequency_cm-1": 143, "symmetry": "A (∥ b)", "relative_intensity": 6, "raman_active": true, "kinetic_energy": "La 44%, Fe 18%, O 16%"}, {"frequency_cm-1": 144, "symmetry": "B (⊥ b)", "relative_intensity": 10, "raman_active": true, "kinetic_energy": "Na 50%, O 18%"}, {"frequency_cm-1": 147, "symmetry": "B (⊥ b)", "relative_intensity": 7, "raman_active": true, "kinetic_energy": "O 39%, Na 28%, La 21%"}, {"frequency_cm-1": 154, "symmetry": "B (⊥ b)", "relative_intensity": 6, "raman_active": true, "kinetic_energy": "O 65%, Na 15%"}, {"frequency_cm-1": 155, "symmetry": "A (∥ b)", "relative_intensity": 5, "raman_active": true, "kinetic_energy": "Na 66%"}, {"frequency_cm-1": 167, "symmetry": "B (⊥ b)", "relative_intensity": 5, "raman_active": true, "kinetic_energy": "La 47%, W 18%"}, {"frequency_cm-1": 175, "symmetry": "B (⊥ b)", "relative_intensity": 11, "raman_active": true, "kinetic_energy": "Na 67%"}, {"frequency_cm-1": 186, "symmetry": "A (∥ b)", "relative_intensity": 0, "raman_active": true, "kinetic_energy": "O 44%, Na 40%"}, {"frequency_cm-1": 196, "symmetry": "A (∥ b)", "relative_intensity": 1, "raman_active": true, "kinetic_energy": "O 41%, Fe 31%, Na 21%"}, {"frequency_cm-1": 205, "symmetry": "B (⊥ b)", "relative_intensity": 0, "raman_active": true, "kinetic_energy": "Fe 47%, O 26%"}, {"frequency_cm-1": 210, "symmetry": "A (∥ b)", "relative_intensity": 1, "raman_active": true, "kinetic_energy": "O 64%, Fe 20%"}, {"frequency_cm-1": 212, "symmetry": "B (⊥ b)", "relative_intensity": 30, "raman_active": true, "kinetic_energy": "Fe 52%, O 39%"}, {"frequency_cm-1": 212, "symmetry": "A (∥ b)", "relative_intensity": 24, "raman_active": true, "kinetic_energy": "Fe 76%, O 18%"}, {"frequency_cm-1": 219, "symmetry": "B (⊥ b)", "relative_intensity": 16, "raman_active": true, "kinetic_energy": "Fe 63%, O 22%"}, {"frequency_cm-1": 229, "symmetry": "A (∥ b)", "relative_intensity": 0, "raman_active": true, "kinetic_energy": "Fe 48%, O 24%"}, {"frequency_cm-1": 246, "symmetry": "A (∥ b)", "relative_intensity": 0, "raman_active": true, "kinetic_energy": "O 93%"}, {"frequency_cm-1": 260, "symmetry": "B (⊥ b)", "relative_intensity": 14, "raman_active": true, "kinetic_energy": "O 55%, Fe 30%"}, {"frequency_cm-1": 264, "symmetry": "A (∥ b)", "relative_intensity": 1, "raman_active": true, "kinetic_energy": "O 76%"}, {"frequency_cm-1": 278, "symmetry": "A (∥ b)", "relative_intensity": 13, "raman_active": true, "kinetic_energy": "O 75%, W 16%"}, {"frequency_cm-1": 287, "symmetry": "B (⊥ b)", "relative_intensity": 25, "raman_active": true, "kinetic_energy": "O 86%"}, {"frequency_cm-1": 288, "symmetry": "B (⊥ b)", "relative_intensity": 3, "raman_active": true, "kinetic_energy": "O 85%"}, {"frequency_cm-1": 306, "symmetry": "A (∥ b)", "relative_intensity": 2, "raman_active": true, "kinetic_energy": "O 84%"}, {"frequency_cm-1": 307, "symmetry": "B (⊥ b)", "relative_intensity": 79, "raman_active": true, "kinetic_energy": "O 77%"}, {"frequency_cm-1": 314, "symmetry": "A (∥ b)", "relative_intensity": 91, "raman_active": true, "kinetic_energy": "O 75%, W 20%"}, {"frequency_cm-1": 319, "symmetry": "B (⊥ b)", "relative_intensity": 11, "raman_active": true, "kinetic_energy": "O 80%"}, {"frequency_cm-1": 341, "symmetry": "B (⊥ b)", "relative_intensity": 100, "raman_active": true, "kinetic_energy": "O 78%, W 16%"}, {"frequency_cm-1": 370, "symmetry": "A (∥ b)", "relative_intensity": 0, "raman_active": true, "kinetic_energy": "O 98%"}, {"frequency_cm-1": 380, "symmetry": "B (⊥ b)", "relative_intensity": 1, "raman_active": true, "kinetic_energy": "O 81%"}, {"frequency_cm-1": 389, "symmetry": "A (∥ b)", "relative_intensity": 7, "raman_active": true, "kinetic_energy": "O 84%"}, {"frequency_cm-1": 415, "symmetry": "A (∥ b)", "relative_intensity": 2, "raman_active": true, "kinetic_energy": "O 95%"}, {"frequency_cm-1": 415, "symmetry": "B (⊥ b)", "relative_intensity": 6, "raman_active": true, "kinetic_energy": "O 96%"}, {"frequency_cm-1": 427, "symmetry": "B (⊥ b)", "relative_intensity": 21, "raman_active": true, "kinetic_energy": "O 96%"}, {"frequency_cm-1": 439, "symmetry": "A (∥ b)", "relative_intensity": 0, "raman_active": true, "kinetic_energy": "O 99%"}, {"frequency_cm-1": 457, "symmetry": "A (∥ b)", "relative_intensity": 1, "raman_active": true, "kinetic_energy": "O 99%"}, {"frequency_cm-1": 489, "symmetry": "A (∥ b)", "relative_intensity": 0, "raman_active": true, "kinetic_energy": "O 96%", "motion": "stretches W–O"}, {"frequency_cm-1": 496, "symmetry": "B (⊥ b)", "relative_intensity": 1, "raman_active": true, "kinetic_energy": "O 99%"}, {"frequency_cm-1": 536, "symmetry": "B (⊥ b)", "relative_intensity": 45, "raman_active": true, "kinetic_energy": "O 99%", "motion": "stretches W–O"}, {"frequency_cm-1": 544, "symmetry": "B (⊥ b)", "relative_intensity": 2, "raman_active": true, "kinetic_energy": "O 99%", "motion": "stretches W–O"}, {"frequency_cm-1": 545, "symmetry": "A (∥ b)", "relative_intensity": 39, "raman_active": true, "kinetic_energy": "O 99%", "motion": "stretches W–O"}, {"frequency_cm-1": 597, "symmetry": "B (⊥ b)", "relative_intensity": 72, "raman_active": true, "kinetic_energy": "O 97%", "motion": "stretches W–O"}, {"frequency_cm-1": 598, "symmetry": "A (∥ b)", "relative_intensity": 12, "raman_active": true, "kinetic_energy": "O 94%", "motion": "stretches W–O"}, {"frequency_cm-1": 645, "symmetry": "A (∥ b)", "relative_intensity": 57, "raman_active": true, "kinetic_energy": "O 96%", "motion": "stretches W–O"}, {"frequency_cm-1": 651, "symmetry": "B (⊥ b)", "relative_intensity": 8, "raman_active": true, "kinetic_energy": "O 95%", "motion": "stretches W–O"}, {"frequency_cm-1": 720, "symmetry": "A (∥ b)", "relative_intensity": 0, "raman_active": true, "kinetic_energy": "O 93%", "motion": "stretches W–O"}, {"frequency_cm-1": 772, "symmetry": "B (⊥ b)", "relative_intensity": 40, "raman_active": true, "kinetic_energy": "O 97%", "motion": "stretches W–O"}, {"frequency_cm-1": 841, "symmetry": "B (⊥ b)", "relative_intensity": 35, "raman_active": true, "kinetic_energy": "O 98%", "motion": "stretches W–O"}, {"frequency_cm-1": 845, "symmetry": "A (∥ b)", "relative_intensity": 0, "raman_active": true, "kinetic_energy": "O 99%", "motion": "stretches W–O"}]}, "ground_state": {"method": "r²SCAN+U", "program": "dft", "energy_above_hull_meV_per_atom": 0, "magnetic_order": "antiferromagnetic"}, "notes_on_the_results": {"notes": ["The second strongest line, at 314 cm⁻¹, is 91% as strong as the strongest, so a small error could make them change places.", "The Born charges, as means over directions and each element's atoms, are 1.17 for Na, 4.16 for La, 2.64 for Fe, 6.94 for W and −2.49 for O. A line's dipole needn't follow from the mean Born charges, since their principal values run from −4.63 to −1.21 for O.", "The remaining notes are on the crystal's structure and ground state.", "The lowest calculated mixture of competing phases rests on the fitted energy of Fe, with which that metal's compounds are usually off by 0.1 eV for each of its atoms, and seldom by over 0.3. Alloys and other metal-rich compounds of Fe are left out in r²SCAN+U, and one of them might lower the mixture.", "The ground state's band edges weren't searched for again with spin–orbit coupling, so its gap with that may be too wide."]}, "run_times": {"this_property": ["r²SCAN+U finite-difference Γ-point phonons with their ground state (40 atoms, 32 k-points, spin-polarised): 46 min on 16 vCPUs (AMD EPYC).", "r²SCAN+U single point with Berry-phase polarisation, 61 runs (40 atoms, 45 k-points, spin-polarised): 35 s to 2.3 min each on 16 vCPUs (AMD EPYC), summing to 1.7 h.", "HSE06 single point (40 atoms, 12 k-points, spin-polarised): 32 min on 16 vCPUs (AMD EPYC).", "HSE06 DFPT permittivity and Born charges with their ground state (40 atoms, 12 k-points, further k-points of its own for the field's response, spin-polarised): 13 min on 32 vCPUs (AMD EPYC).", "Together these used 55 vCPU-hours."]}}